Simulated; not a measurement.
{"series": "on α-cristobalite SiO₂(101) with 4.9 single silanols per nm²: first Sb(NMe₂)₃ binds at O–H and loses NMe₂ as HNMe₂; and in this step H₂O replaces the grafted group's NMe₂ with OH, releasing HNMe₂, with or without a helper, whose own adsorption counts in energies from the gas", "what_changes": "the helping molecule", "about": "These values are gathered from the members' own records, and the series may have further members that aren't given here. A pair of members is compared in the methods that have both. The methods disagree on it if two put it in opposite orders, each by more than any stated margin, and it's otherwise too close to tell if one is within that margin. Signs are counted likewise. A percentage is null where the mean size is within the margin. Agreement between methods doesn't show that they're right.", "quantities": [{"quantity": "the adsorption energy, in eV", "methods_and_checks": [{"for": ["none"], "about": "Plane-wave PAW DFT on slabs in the DFT code, with no zero-point terms. A learned potential proposed the structures, r²SCAN+rVV10 converged them, and any other method is a single point on those. This sort of step missed our check against measurements. Against 4 measured apparent activation energies, of silanes with silica's OH and of water with Al–CH₃, with zero-point terms added, r²SCAN+rVV10 was off by 0.27 eV on average (31% of their mean size), and too low in 2. On the same structures the error was 0.26 eV (30%) in HSE06-D3(BJ), 0.28 eV (33%) in rev-vdW-DF2, 0.48 eV (56%) in RPBE. Of 5 differences over 0.3 eV between those cases, r²SCAN+rVV10 had the right sign in 3, and was off by 0.45 eV (55%) on average. One reference was measured in supercritical CO₂, and one is our slope through two measured rates. No barrier of a metal precursor, or on a nitride, was checked. As a rough test of energies, one molecule's ligand exchanges in r²SCAN+rVV10 released this share of a whole cycle's measured heat, which includes the film's condensation: 72% for Al₂O₃. RPBE has no dispersion term, so can put a state that dispersion binds, as it does a large adsorbed molecule, far too high. The methods' agreement is therefore also counted without it."}, {"for": ["one H₂O from the gas, which passes the proton on"], "about": "Plane-wave PAW DFT on slabs in the DFT code, with no zero-point terms. A learned potential proposed the structures, r²SCAN+rVV10 converged them, and any other method is a single point on those. This sort of step missed our check against measurements. Against 4 measured apparent activation energies, of silanes with silica's OH and of water with Al–CH₃, with zero-point terms added, r²SCAN+rVV10 was off by 0.27 eV on average (31% of their mean size), and too low in 2. On the same structures the error was 0.26 eV (30%) in HSE06-D3(BJ), 0.28 eV (33%) in rev-vdW-DF2, 0.48 eV (56%) in RPBE. Of 5 differences over 0.3 eV between those cases, r²SCAN+rVV10 had the right sign in 3, and was off by 0.45 eV (55%) on average. One reference was measured in supercritical CO₂, and one is our slope through two measured rates. No barrier of a metal precursor, or on a nitride, was checked. As a rough test of energies, one molecule's ligand exchanges in r²SCAN+rVV10 released this share of a whole cycle's measured heat, which includes the film's condensation: 72% for Al₂O₃. RPBE has no dispersion term, so can put a state that dispersion binds, as it does a large adsorbed molecule, far too high. The methods' agreement is therefore also counted without it. A value “on a cluster” is a hybrid's on the slab, corrected to the named method on a cluster that is cut from it, and so isn't independent of that hybrid's."}], "members": [{"member": "none", "note": "Its own record lists a doubt. Its path starts with one bond already parted, for which no saddle was located.", "r²SCAN+rVV10": -0.71, "HSE06-D3(BJ)": -0.67, "rev-vdW-DF2": -0.63, "RPBE": -0.27, "ωB97M-V": -0.64}, {"member": "one H₂O from the gas, which passes the proton on", "r²SCAN+rVV10": -1.18, "CCSD(T) on a cluster": -1.06, "HSE06-D3(BJ)": -1.15, "rev-vdW-DF2": -1.1, "RPBE": -0.6, "ωB97M-V": -1.07}], "agreement": {"margin": 0.03, "all methods but RPBE and CCSD(T) on a cluster": {"on_each_member's_sign": {"agree": 2, "disagree": 0}, "on_each_pair's_order": {"agree": 1, "disagree": 0}}, "all methods": {"on_each_member's_sign": {"agree": 2, "disagree": 0}, "on_each_pair's_order": {"agree": 1, "disagree": 0}}, "HSE06-D3(BJ) against r²SCAN+rVV10": {"on_each_member's_sign": {"agree": 2, "disagree": 0}, "on_each_pair's_order": {"agree": 1, "disagree": 0}, "mean_difference": 0.035, "mean_absolute_difference_as_percent_of_the_mean_size": 3.7, "mean_absolute_difference_in_changes_between_members_as_percent_of_their_mean_size": 2.1}, "rev-vdW-DF2 against r²SCAN+rVV10": {"on_each_member's_sign": {"agree": 2, "disagree": 0}, "on_each_pair's_order": {"agree": 1, "disagree": 0}, "mean_difference": 0.08, "mean_absolute_difference_as_percent_of_the_mean_size": 8.5, "mean_absolute_difference_in_changes_between_members_as_percent_of_their_mean_size": 0.0}, "ωB97M-V against r²SCAN+rVV10": {"on_each_member's_sign": {"agree": 2, "disagree": 0}, "on_each_pair's_order": {"agree": 1, "disagree": 0}, "mean_difference": 0.09, "mean_absolute_difference_as_percent_of_the_mean_size": 9.5, "mean_absolute_difference_in_changes_between_members_as_percent_of_their_mean_size": 8.5}, "RPBE against r²SCAN+rVV10": {"on_each_member's_sign": {"agree": 2, "disagree": 0}, "on_each_pair's_order": {"agree": 1, "disagree": 0}, "mean_difference": 0.51, "mean_absolute_difference_as_percent_of_the_mean_size": 54.0, "mean_absolute_difference_in_changes_between_members_as_percent_of_their_mean_size": 29.8}}}, {"quantity": "the reaction energy, in eV", "methods_and_checks": [{"for": ["none"], "about": "Plane-wave PAW DFT on slabs in the DFT code, with no zero-point terms. A learned potential proposed the structures, r²SCAN+rVV10 converged them, and any other method is a single point on those. This sort of step missed our check against measurements. Against 4 measured apparent activation energies, of silanes with silica's OH and of water with Al–CH₃, with zero-point terms added, r²SCAN+rVV10 was off by 0.27 eV on average (31% of their mean size), and too low in 2. On the same structures the error was 0.26 eV (30%) in HSE06-D3(BJ), 0.28 eV (33%) in rev-vdW-DF2, 0.48 eV (56%) in RPBE. Of 5 differences over 0.3 eV between those cases, r²SCAN+rVV10 had the right sign in 3, and was off by 0.45 eV (55%) on average. One reference was measured in supercritical CO₂, and one is our slope through two measured rates. No barrier of a metal precursor, or on a nitride, was checked. As a rough test of energies, one molecule's ligand exchanges in r²SCAN+rVV10 released this share of a whole cycle's measured heat, which includes the film's condensation: 72% for Al₂O₃. RPBE has no dispersion term, so can put a state that dispersion binds, as it does a large adsorbed molecule, far too high. The methods' agreement is therefore also counted without it."}, {"for": ["one H₂O from the gas, which passes the proton on"], "about": "Plane-wave PAW DFT on slabs in the DFT code, with no zero-point terms. A learned potential proposed the structures, r²SCAN+rVV10 converged them, and any other method is a single point on those. This sort of step missed our check against measurements. Against 4 measured apparent activation energies, of silanes with silica's OH and of water with Al–CH₃, with zero-point terms added, r²SCAN+rVV10 was off by 0.27 eV on average (31% of their mean size), and too low in 2. On the same structures the error was 0.26 eV (30%) in HSE06-D3(BJ), 0.28 eV (33%) in rev-vdW-DF2, 0.48 eV (56%) in RPBE. Of 5 differences over 0.3 eV between those cases, r²SCAN+rVV10 had the right sign in 3, and was off by 0.45 eV (55%) on average. One reference was measured in supercritical CO₂, and one is our slope through two measured rates. No barrier of a metal precursor, or on a nitride, was checked. As a rough test of energies, one molecule's ligand exchanges in r²SCAN+rVV10 released this share of a whole cycle's measured heat, which includes the film's condensation: 72% for Al₂O₃. RPBE has no dispersion term, so can put a state that dispersion binds, as it does a large adsorbed molecule, far too high. The methods' agreement is therefore also counted without it. A value “on a cluster” is a hybrid's on the slab, corrected to the named method on a cluster that is cut from it, and so isn't independent of that hybrid's."}], "members": [{"member": "none", "note": "Its own record lists a doubt.", "r²SCAN+rVV10": -0.3, "HSE06-D3(BJ)": -0.26, "rev-vdW-DF2": -0.26, "RPBE": -0.67, "ωB97M-V": -0.25}, {"member": "one H₂O from the gas, which passes the proton on", "r²SCAN+rVV10": -0.35, "HSE06-D3(BJ)": -0.31, "rev-vdW-DF2": -0.29, "RPBE": -0.73, "ωB97M-V": -0.36}], "agreement": {"margin": 0.03, "all methods but RPBE": {"on_each_member's_sign": {"agree": 2, "disagree": 0}, "on_each_pair's_order": {"agree": 0, "disagree": 0, "too_close_to_tell": 1}}, "all methods": {"on_each_member's_sign": {"agree": 2, "disagree": 0}, "on_each_pair's_order": {"agree": 0, "disagree": 0, "too_close_to_tell": 1}}, "HSE06-D3(BJ) against r²SCAN+rVV10": {"on_each_member's_sign": {"agree": 2, "disagree": 0}, "on_each_pair's_order": {"agree": 1, "disagree": 0}, "mean_difference": 0.04, "mean_absolute_difference_as_percent_of_the_mean_size": 12.3, "mean_absolute_difference_in_changes_between_members_as_percent_of_their_mean_size": 0.0}, "rev-vdW-DF2 against r²SCAN+rVV10": {"on_each_member's_sign": {"agree": 2, "disagree": 0}, "on_each_pair's_order": {"agree": 0, "disagree": 0, "too_close_to_tell": 1}, "mean_difference": 0.05, "mean_absolute_difference_as_percent_of_the_mean_size": 15.4, "mean_absolute_difference_in_changes_between_members_as_percent_of_their_mean_size": 40.0}, "ωB97M-V against r²SCAN+rVV10": {"on_each_member's_sign": {"agree": 2, "disagree": 0}, "on_each_pair's_order": {"agree": 1, "disagree": 0}, "mean_difference": 0.02, "mean_absolute_difference_as_percent_of_the_mean_size": 9.2, "mean_absolute_difference_in_changes_between_members_as_percent_of_their_mean_size": 120.0}, "RPBE against r²SCAN+rVV10": {"on_each_member's_sign": {"agree": 2, "disagree": 0}, "on_each_pair's_order": {"agree": 1, "disagree": 0}, "mean_difference": -0.375, "mean_absolute_difference_as_percent_of_the_mean_size": 115.4, "mean_absolute_difference_in_changes_between_members_as_percent_of_their_mean_size": 20.0}}}]}